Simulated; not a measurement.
{"formula": "Fe3Co", "space_group": "P4/mmm", "property": "shifts of the vibrations at Γ with pressure", "method": {"name": "harmonic modes at Γ, from force constants by displacements in r²SCAN, in cells with 2% less and more volume, with the shape and atoms relaxed, in the same magnetic order", "program": "The DFT code, with our own scripts for the modes and their slopes", "known_error": "In our only test on a metal, Sb, the slope was nearly twice the measured one, while in 14 insulators without moments, half of 62 measured slopes, all under 10 cm⁻¹ per GPa, were met within 0.4."}, "notes": ["A Grüneisen parameter is −d ln ν/d ln V, and a slope is that times the frequency over the bulk modulus, both at zero pressure and 0 K.", "In our tests on 20 non-magnetic metals in r²SCAN, 1.5 times the k-points along each axis changed the highest line's Grüneisen parameter by 3% or less in 18, and by 10 and 14% in the other two.", "In our tests, two codes' Grüneisen parameters differed by up to 0.15 for lines above 170 cm⁻¹, and mostly by up to 0.4 for those from 90 to 150, and none under 90 was compared.", "The k-points can move a metal's low modes far: in our tests a denser mesh raised one by half in one metal, and made a large imaginary one real in another.", "The remaining notes are on the crystal's structure and ground state.", "r²SCAN puts the magnetic metals Cr, Fe and Co too low in energy beside many of their compounds, so one that has been made can seem unstable, most of all where that element is among its competing phases.", "r²SCAN can give a metal moments that are too large, or that the real one lacks, and can choose the wrong order."], "caution": "Some of these results are doubtful; see the notes after them.", "values": {"highest_mode_slope_cm-1_per_GPa": 3.4, "highest_mode_gruneisen_parameter": 2.03, "least_gruneisen_parameter_of_modes_from_50_cm-1": 1.27, "modes": [{"frequency_cm-1": 181, "symmetry": "Eu", "allowed_in": "infrared", "gruneisen_parameter": 1.27, "slope_cm-1_per_GPa": 1.2, "kinetic_energy_and_motion": "Fe 75%, Co 25%"}, {"frequency_cm-1": 220, "symmetry": "B2u", "allowed_in": "neither Raman nor infrared", "gruneisen_parameter": 1.46, "slope_cm-1_per_GPa": 1.7, "kinetic_energy_and_motion": "Fe 100%"}, {"frequency_cm-1": 225, "symmetry": "A2u", "allowed_in": "infrared", "gruneisen_parameter": 1.44, "slope_cm-1_per_GPa": 1.7, "kinetic_energy_and_motion": "Co 61%, Fe 39%"}, {"frequency_cm-1": 301, "symmetry": "Eu", "allowed_in": "infrared", "gruneisen_parameter": 1.82, "slope_cm-1_per_GPa": 2.8, "kinetic_energy_and_motion": "Fe 54%, Co 46%"}, {"frequency_cm-1": 316, "symmetry": "A2u", "allowed_in": "infrared", "gruneisen_parameter": 1.46, "slope_cm-1_per_GPa": 2.4, "kinetic_energy_and_motion": "Fe 87%"}, {"frequency_cm-1": 326, "symmetry": "Eu", "allowed_in": "infrared", "gruneisen_parameter": 2.03, "slope_cm-1_per_GPa": 3.4, "kinetic_energy_and_motion": "Fe 97%"}], "bulk_modulus_GPa": 193, "percent_change_of_axes_for_1_percent_of_volume": {"a": 0.34, "c": 0.32}}, "structure": {"cell": {"a": 4.022, "c": 2.834}, "sites": [["Fe", "1a", 0, 0, 0], ["Fe", "2e", 0, 0.5, 0.5], ["Co", "1c", 0.5, 0.5, 0]], "relaxed_in": "r²SCAN", "starting_structure": "a calculated one from the Materials Project"}, "ground_state": {"method": "r²SCAN", "program": "dft", "energy_above_hull_meV_per_atom": 5, "magnetic_order": "ferromagnetic"}, "notes_on_the_results": {"notes": ["If it's really a metal, free electrons largely hide the infrared lines.", "A separate calculation of its harmonic spectrum, by frozen waves, found no imaginary mode at its own wavevectors."]}, "run_times": {"this_property": ["r²SCAN relaxation in a fixed cell, 5 runs (4 atoms, 4,608 k-points, spin-polarised, 1 step): 9 to 12 s each on 16 vCPUs (AMD EPYC), summing to 53 s.", "r²SCAN finite-difference Γ-point phonons with their ground state, 3 runs (4 atoms, 4,096 k-points, spin-polarised): 3.8 to 4.0 min each on 16 vCPUs (AMD EPYC), summing to 12 min.", "Together these used 3.4 vCPU-hours."]}}